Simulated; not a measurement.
{"material": "amorphous Ta₀.₆Ge₀.₄O₂.₃ on Ge₇Sn", "family": "amorphous insulators on silicon, germanium and other cubic channels", "design": {"channel": "Ge7Sn", "host": "Ta", "guest": "Ge", "share": 0.4, "nitrogen": 0}, "what": "one cell of amorphous Ta₀.₆Ge₀.₄O₂.₃", "formula": "Ta18Ge12O69", "method": "Quenched from the melt with the learned potential PET-MAD, which also gave the vibrations, and relaxed with its cell in r²SCAN (our DFT code). The gap with vibrations is from one snapshot, so its difference from the gap at rest is noisy. A gap is at Γ. It passes over one filled level for every 20 anions, and up to as many empty ones that are spread over fewer than ten atoms. The optical permittivity is from r²SCAN in VASP.", "check_against_measurements": {"summary": "This method failed its check, against internal photoemission from one group on 12 channels and photoemission from seven groups on silicon. Between channels, a change in the insulator's conduction edge over the channel's valence edge was 0.68 eV off (root mean square), where 0.5 was allowed and predicting no change gives 0.70. A change of insulator was 0.69 eV off for electrons, against 0.64, and 0.87 for holes, against 0.92. Without silica, both were about twice as far off as predicting no change. Against internal photoemission, the conduction edges of insulators other than silica lay 0.5 eV too low on silicon, on average, and 0.5 eV too high on germanium. Barriers for holes were 0.7 eV too high on average, and Al₂O₃'s and HfO₂'s on silicon 0.9 to 2.3 eV too high. Nine of the alloy channels weren't compared, SiGe among them. The channel's gap, which the barrier for electrons subtracts, is unchecked, as are the density, the permittivity and the bonds.", "properties": {}}, "caveats": ["By our own rule, a cell is partly crystallised if its cations' strongest Bragg peak is over half a perfect crystal's. Glassy ones have 0.15 to 0.4 of it, and some lie between.", "The hybrid's gaps of these glasses can miss those of real films by about 2 eV either way. Silica's is 9.9 eV against a measured 8.9 (Afanas'ev and Stesmans, 2000)."], "quench_ps": 14.1, "partly_crystallised": false, "density_g_cm3": 5.591, "optical_permittivity_zz": 3.288, "gap_ev": {"r2scan": 4.281, "hse06": 5.428, "dielectric_dependent_pbe0": 6.722, "dielectric_dependent_pbe0_with_vibrations": 6.181}, "cations": {"Ge": {"anions_around": 4.167, "median_bond_angstrom": 1.754}, "Ta": {"anions_around": 5.611, "median_bond_angstrom": 1.945}}, "largest_force_left_ev_angstrom": 0.042, "structure_from_learned_potential": {"lattice_angstrom": [[11.691, 0.0, 0.0], [0.0, 11.691, 0.0], [0.0, 0.0, 11.691]], "sites_fractional": [["O", 0.2172, 0.4196, 0.2689], ["Ta", 0.1822, 0.7171, 0.1361], ["O", 0.3431, 0.836, 0.5757], ["O", 0.9111, 0.1967, 0.5645], ["Ta", 0.8212, 0.1826, 0.1593], ["O", 0.2589, 0.8414, 0.2072], ["O", 0.8874, 0.8151, 0.274], ["Ta", 0.4804, 0.7703, 0.6493], ["O", 0.943, 0.0291, 0.7796], ["O", 0.0363, 0.7794, 0.103], ["Ge", 0.0814, 0.1298, 0.0493], ["O", 0.7985, 0.0271, 0.2419], ["O", 0.2092, 0.7208, 0.9715], ["O", 0.2199, 0.6147, 0.7514], ["O", 0.3784, 0.5399, 0.612], ["Ge", 0.9117, 0.9543, 0.3151], ["Ge", 0.3942, 0.3106, 0.9674], ["Ta", 0.8964, 0.4605, 0.0289], ["O", 0.5149, 0.6994, 0.5067], ["Ta", 0.6452, 0.0411, 0.7092], ["O", 0.2969, 0.5955, 0.1469], ["O", 0.714, 0.2058, 0.0507], ["O", 0.1662, 0.0171, 0.0961], ["Ge", 0.4773, 0.5554, 0.4953], ["O", 0.0502, 0.9994, 0.2919], ["O", 0.8642, 0.9973, 0.4514], ["O", 0.2546, 0.1048, 0.7056], ["O", 0.6694, 0.1023, 0.5528], ["O", 0.1247, 0.2366, 0.141], ["O", 0.5719, 0.1295, 0.3164], ["O", 0.5691, 0.8972, 0.665], ["O", 0.9101, 0.5571, 0.8917], ["Ge", 0.6436, 0.5269, 0.684], ["O", 0.9355, 0.1059, 0.0736], ["O", 0.7052, 0.1874, 0.7812], ["O", 0.4946, 0.1061, 0.7214], ["O", 0.7614, 0.7659, 0.7953], ["O", 0.9013, 0.6076, 0.1068], ["O", 0.526, 0.5275, 0.1748], ["O", 0.1089, 0.1471, 0.9034], ["Ta", 0.8678, 0.7619, 0.1208], ["Ge", 0.6707, 0.5637, 0.1715], ["Ge", 0.0615, 0.6505, 0.4068], ["O", 0.1497, 0.5671, 0.4958], ["O", 0.1189, 0.6546, 0.2717], ["O", 0.3898, 0.1547, 0.504], ["Ta", 0.4257, 0.1777, 0.3488], ["O", 0.0699, 0.9982, 0.5733], ["Ta", 0.2084, 0.9873, 0.2527], ["Ta", 0.3758, 0.4743, 0.2196], ["O", 0.3667, 0.3558, 0.1038], ["O", 0.5913, 0.4736, 0.5507], ["O", 0.2432, 0.9748, 0.4141], ["O", 0.8505, 0.4062, 0.4783], ["O", 0.7237, 0.5328, 0.3112], ["O", 0.9767, 0.4826, 0.296], ["O", 0.9943, 0.6317, 0.6579], ["Ta", 0.6951, 0.0506, 0.4013], ["Ge", 0.8557, 0.5169, 0.3769], ["O", 0.7933, 0.9557, 0.6605], ["O", 0.3416, 0.176, 0.9256], ["O", 0.7827, 0.5731, 0.6724], ["Ge", 0.2393, 0.0906, 0.8565], ["O", 0.9146, 0.643, 0.4346], ["O", 0.648, 0.4206, 0.79], ["O", 0.6944, 0.981, 0.8522], ["O", 0.1582, 0.422, 0.6794], ["Ge", 0.899, 0.2722, 0.4325], ["O", 0.7317, 0.4707, 0.0699], ["O", 0.8952, 0.3241, 0.1537], ["O", 0.0514, 0.4437, 0.0745], ["O", 0.3234, 0.1057, 0.2482], ["O", 0.2494, 0.9433, 0.878], ["O", 0.1545, 0.8273, 0.6951], ["Ta", 0.6904, 0.2988, 0.8903], ["O", 0.3733, 0.3134, 0.6769], ["Ta", 0.8826, 0.6571, 0.7733], ["O", 0.5574, 0.6428, 0.724], ["Ta", 0.191, 0.8854, 0.5428], ["O", 0.6369, 0.9152, 0.3985], ["O", 0.842, 0.8712, 0.0032], ["O", 0.0257, 0.2682, 0.3542], ["O", 0.7948, 0.2142, 0.337], ["O", 0.5387, 0.2955, 0.9468], ["Ta", 0.9269, 0.0458, 0.6188], ["Ta", 0.8415, 0.9022, 0.8411], ["Ta", 0.2371, 0.7881, 0.8277], ["Ge", 0.123, 0.5676, 0.6426], ["O", 0.1019, 0.7886, 0.4571], ["Ge", 0.3804, 0.1666, 0.6526], ["O", 0.9677, 0.7936, 0.8214], ["O", 0.3884, 0.7709, 0.791], ["O", 0.3425, 0.4249, 0.8808], ["O", 0.4286, 0.3263, 0.3178], ["O", 0.844, 0.3455, 0.9206], ["Ta", 0.0754, 0.3689, 0.2253], ["O", 0.4039, 0.5378, 0.3708], ["Ta", 0.3097, 0.4513, 0.7263], ["O", 0.7101, 0.7059, 0.1409]]}, "structure_after_r2scan": {"lattice_angstrom": [[12.173, -0.374, -0.142], [-0.374, 11.552, 0.124], [-0.142, 0.124, 11.064]], "sites_fractional": [["O", 0.2303, 0.4076, 0.2754], ["Ta", 0.1655, 0.6759, 0.1394], ["O", 0.3204, 0.8324, 0.6321], ["O", 0.9215, 0.1913, 0.5657], ["Ta", 0.8423, 0.1863, 0.15], ["O", 0.2351, 0.8267, 0.1897], ["O", 0.8588, 0.809, 0.2623], ["Ta", 0.4723, 0.7877, 0.6733], ["O", 0.9338, 0.0404, 0.7917], ["O", 0.0223, 0.7344, 0.1198], ["Ge", 0.089, 0.1435, 0.0289], ["O", 0.8054, 0.0268, 0.2254], ["O", 0.1918, 0.7151, 0.9689], ["O", 0.2291, 0.6155, 0.7493], ["O", 0.3653, 0.5392, 0.5913], ["Ge", 0.9041, 0.945, 0.3097], ["Ge", 0.4176, 0.3094, 0.9526], ["Ta", 0.9069, 0.4814, 0.0363], ["O", 0.483, 0.7306, 0.5116], ["Ta", 0.6437, 0.0745, 0.7072], ["O", 0.2945, 0.5807, 0.133], ["O", 0.735, 0.2139, 0.0422], ["O", 0.1557, 0.0328, 0.0995], ["Ge", 0.4694, 0.5823, 0.4884], ["O", 0.0436, 0.9686, 0.2928], ["O", 0.8561, 0.9901, 0.449], ["O", 0.2722, 0.0713, 0.6916], ["O", 0.6681, 0.1141, 0.5378], ["O", 0.1219, 0.2714, 0.1027], ["O", 0.5785, 0.1265, 0.2923], ["O", 0.5502, 0.9286, 0.6821], ["O", 0.8865, 0.6309, 0.9522], ["Ge", 0.6428, 0.556, 0.6759], ["O", 0.9472, 0.123, 0.0529], ["O", 0.7111, 0.2155, 0.7821], ["O", 0.5071, 0.1493, 0.7112], ["O", 0.7483, 0.767, 0.8385], ["O", 0.8758, 0.5724, 0.1797], ["O", 0.5267, 0.508, 0.1417], ["O", 0.1338, 0.138, 0.8803], ["Ta", 0.8634, 0.7425, 0.1092], ["Ge", 0.6683, 0.5403, 0.1538], ["Ge", 0.0576, 0.6154, 0.424], ["O", 0.1037, 0.5225, 0.5399], ["O", 0.1504, 0.6435, 0.3073], ["O", 0.4046, 0.1298, 0.4875], ["Ta", 0.4365, 0.1661, 0.3273], ["O", 0.0581, 0.9856, 0.5757], ["Ta", 0.1988, 0.9651, 0.2513], ["Ta", 0.3814, 0.4669, 0.2045], ["O", 0.359, 0.3449, 0.0838], ["O", 0.5824, 0.5053, 0.5405], ["O", 0.2303, 0.95, 0.4225], ["O", 0.8513, 0.4024, 0.4611], ["O", 0.7125, 0.5065, 0.3039], ["O", 0.0062, 0.4792, 0.327], ["O", 0.9887, 0.5858, 0.7556], ["Ta", 0.6953, 0.0511, 0.3845], ["Ge", 0.8563, 0.517, 0.3453], ["O", 0.7729, 0.9751, 0.6657], ["O", 0.3622, 0.1776, 0.8976], ["O", 0.777, 0.6137, 0.652], ["Ge", 0.258, 0.0753, 0.853], ["O", 0.9148, 0.639, 0.4242], ["O", 0.6627, 0.4499, 0.7878], ["O", 0.6905, 0.0036, 0.8658], ["O", 0.1555, 0.4063, 0.738], ["Ge", 0.909, 0.2738, 0.4292], ["O", 0.7338, 0.4532, 0.0471], ["O", 0.9144, 0.3407, 0.1508], ["O", 0.0648, 0.5025, 0.0916], ["O", 0.327, 0.0777, 0.2442], ["O", 0.2843, 0.9363, 0.8989], ["O", 0.1377, 0.8369, 0.7376], ["Ta", 0.7041, 0.3313, 0.8983], ["O", 0.34, 0.3027, 0.6411], ["Ta", 0.8661, 0.6821, 0.7748], ["O", 0.5634, 0.6633, 0.725], ["Ta", 0.1749, 0.8769, 0.5696], ["O", 0.6368, 0.9119, 0.3893], ["O", 0.8672, 0.8777, 0.0061], ["O", 0.0283, 0.2566, 0.3444], ["O", 0.807, 0.2109, 0.3273], ["O", 0.5579, 0.3009, 0.9536], ["Ta", 0.9238, 0.0366, 0.6218], ["Ta", 0.8149, 0.9214, 0.8454], ["Ta", 0.2547, 0.7813, 0.8322], ["Ge", 0.1055, 0.5438, 0.6946], ["O", 0.1018, 0.7511, 0.5046], ["Ge", 0.3823, 0.1616, 0.6374], ["O", 0.9201, 0.8269, 0.7297], ["O", 0.4074, 0.7553, 0.8281], ["O", 0.3914, 0.4269, 0.8512], ["O", 0.4296, 0.32, 0.3058], ["O", 0.8652, 0.3824, 0.9068], ["Ta", 0.0881, 0.3758, 0.2277], ["O", 0.4222, 0.551, 0.3469], ["Ta", 0.307, 0.4413, 0.7117], ["O", 0.7106, 0.6834, 0.1083]]}, "run_times": ["r²SCAN and HSE06 on the channel's crystal in our DFT code (8 atoms): 55 s on 16 vCPUs (Intel Xeon).", "melt, quench and vibrations of the glass with PET-MAD, 6 runs (99 atoms): 1,919 to 2,270 s each on 4 vCPUs (AMD EPYC).", "r²SCAN relaxation of the glass in our DFT code, 6 runs (99 atoms): 188 to 647 s each on 16 vCPUs (AMD EPYC, Intel Xeon).", "levels of the glass in our DFT code, once with HSE06 and twice with dielectric-dependent PBE0, 6 runs (99 atoms): 262 to 554 s each on 16 vCPUs (AMD EPYC, Intel Xeon).", "melt and quench of the insulator on the channel with PET-MAD, 10 runs (236 atoms): 943 to 2,029 s each on 16 vCPUs (AMD EPYC).", "r²SCAN relaxation of the stack in our DFT code, 10 runs (236 atoms): 318 to 1,312 s each on 16 vCPUs (AMD EPYC, Intel Xeon)."]}